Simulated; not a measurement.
{"material": "amorphous Hf₀.₈Al₀.₂O₁.₁₆N₀.₅ on 4H-SiC", "family": "amorphous insulators on GaN and silicon carbide", "design": {"channel": "4H-SiC", "host": "Hf", "guest": "Al", "share": 0.2, "nitrogen": 0.3}, "what": "band alignment of amorphous Hf₀.₈Al₀.₂O₁.₁₆N₀.₅ on 4H-SiC(0001)", "method": "The line-up is the mean of 10 stacks in r²SCAN, and the insulator's edges are the median of 6 vibrating cells in dielectric-dependent PBE0. All were quenched with the learned potential PET-MAD. The channel's edges are HSE06's, with spin–orbit coupling. The code is our DFT code, but for the channel's lattice and spin–orbit shift and the permittivity, which are VASP's. The interfaces are abrupt, with no interlayer. A stack has a gap if r²SCAN gives it over 0.3 eV at its one k-point. The others are averaged in, and the barriers are unsound if they are the majority. The optical permittivity is from r²SCAN in VASP.", "check_against_measurements": {"summary": "Barriers for holes were compared with 18 photoemission values from three groups, mostly of simple oxides on GaN. A change of insulator within one group's values was 0.63 eV off, against 1.03 eV for predicting no change, but among the metal oxides alone it was hardly better than predicting no change. Barriers for electrons failed the same check (1.6 eV off, no better than no change), and oxynitrides, the interface's own dipole and the other properties are unchecked.", "properties": {"barrier for holes": {"bar": "missed, with an error in a change of 0.63 eV, where 0.5 was allowed and predicting no change gives 1.03", "least_change_taken_as_resolved": "0.65 eV"}}, "failed": {"barrier for electrons": "an error in a change of 1.63 eV, against a bar of 0.50 and 1.60 for predicting no change"}}, "known_limit": "Against 12 measured cases on GaN and SiC, ten of this method's conduction edges were within about 0.8 eV, as often high as low. MgO's was about 3 eV too low, and that of an oxide of Al and Ti 1.5 eV too high. So a change in the barrier for electrons between insulators was no better than predicting none.", "caveats": ["By our own rule, a cell is partly crystallised if its cations' strongest Bragg peak is over half a perfect crystal's. Glassy ones have 0.15 to 0.4 of it, and some lie between.", "The hybrid's gaps of these glasses can miss those of real films by about 2 eV either way. Silica's is 9.9 eV against a measured 8.9 (Afanas'ev and Stesmans, 2000), and MgO's barriers on GaN are 2.3 eV for holes and 0.1 for electrons, against a measured 1.2 and 2.8 (Supardan and colleagues, 2019)."], "against_photoemission": "This very pair wasn't compared. In the check's HfO₂ on 4H-SiC, the insulator's conduction edge over the channel's valence edge is 0.23 eV above one group's measured value, and the barrier for holes is 0.57 eV above one group's measured value. Nitrogen moves the valence edge, and this design may miss by another amount.", "percent_of_stacks_with_a_gap": 100.0, "channel_gap_ev": 3.137, "values": {"electron_barrier_ev": 0.06, "hole_barrier_ev": 1.125, "insulator_gap_ev": 4.323, "density_g_cm3": 8.576, "optical_permittivity": 4.804}, "standard_errors_of_sampling": {"electron_barrier_ev": 0.111, "hole_barrier_ev": 0.082, "insulator_gap_ev": 0.109, "density_g_cm3": 0.084, "optical_permittivity": 0.059}, "partly_crystallised_but_counted_with_the_rest": {"stacks": "0 of 10", "cells_of_the_glass": "0 of 6"}, "definitions": "The barrier for holes is the channel's valence edge less the insulator's, and that for electrons is the insulator's conduction edge less the channel's. By our own rule, the glass's valence edge passes over one filled level for every 20 anions, which in oxides usually puts it 0.2 to 0.7 eV under the highest, and with nitrogen can put it further. Its conduction edge passes over up to as many empty levels that are spread over fewer than ten atoms.", "run_times": ["r²SCAN and HSE06 on the channel's crystal in our DFT code (8 atoms): 8 s on 16 vCPUs (Intel Xeon).", "melt, quench and vibrations of the glass with PET-MAD, 6 runs (106 atoms): 945 to 2,847 s each on 4 vCPUs (AMD EPYC, Intel Xeon).", "r²SCAN relaxation of the glass in our DFT code, 6 runs (106 atoms): 215 to 670 s each on 16 vCPUs (AMD EPYC, Intel Xeon).", "levels of the glass in our DFT code, once with HSE06 and twice with dielectric-dependent PBE0, 6 runs (106 atoms): 436 to 1,176 s each on 16 vCPUs (AMD EPYC, Intel Xeon).", "melt and quench of the insulator on the channel with PET-MAD, 10 runs (279 atoms): 593 to 1,929 s each on 16 vCPUs (AMD EPYC, Intel Xeon).", "r²SCAN relaxation of the stack in our DFT code, 10 runs (375 atoms): 245 to 558 s each on 16 vCPUs (AMD EPYC, Intel Xeon)."]}